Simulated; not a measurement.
{"formula": "BaBPO5", "space_group": "P3_221", "property": "piezoelectric response", "method": {"name": "r²SCAN, from the Berry phases and stresses of strained cells, the Born charges and the vibrations at Γ, at 0 K", "program": "dft", "known_error": "In our tests of r²SCAN on three crystals like wurtzite, d₃₃ was 2 to 20% from the measured one, and a soft crystal's coefficients, or those whose electrons' and atoms' parts largely cancel, can be much further off."}, "notes": ["The coefficients are the independent ones of one domain, in Voigt's notation, with x along a and y in the plane of a and b. e is for a held strain, and d for a free crystal.", "The remaining notes are on the crystal's structure and ground state.", "The gap in r²SCAN is typically 20 to 30% too narrow, by our tests."], "structure": {"cell": {"a": 7.136, "c": 6.996}, "sites": [["Ba", "3a", 0.3939, 0, "2/3"], ["B", "3a", 0.9068, 0, "2/3"], ["P", "3b", 0.389, 0, "1/6"], ["O", "3b", 0.9596, 0, "1/6"], ["O", "6c", 0.1391, 0.3217, 0.9632], ["O", "6c", 0.1432, 0.5702, 0.7006]], "relaxed_in": "r²SCAN", "starting_structure": "a measured one from the Crystallography Open Database"}, "values": {"largest_longitudinal_e_C_per_m2": 0.1, "largest_longitudinal_d_pC_per_N": 1.4, "largest_shear_d_pC_per_N": 5.2, "size_of_hydrostatic_d_pC_per_N": 0.0, "largest_longitudinal_g_mV_m_per_N": 19.5, "largest_thickness_coupling_k2_percent": 0.1, "largest_shear_thickness_coupling_k2_percent": 0.8, "largest_clamped_film_e31f_C_per_m2": 0.26, "largest_harvesting_figure_GPa": 1.0, "e_C_per_m2": {"e11": 0.1, "e14": 0.16}, "d_pC_per_N": {"d11": 1.4, "d14": 4.8}, "elastic_constants_GPa": {"C11": 147, "C12": 59.6, "C13": 40.4, "C33": 238, "C44": 36.3, "C14": -4.3}}, "ground_state": {"method": "r²SCAN", "program": "dft", "energy_above_hull_meV_per_atom": 0, "magnetic_order": "none"}, "notes_on_the_results": {"notes": ["The longitudinal e is largest in size along a, at +0.10 C/m². Of that, −0.08 comes from the electrons with the atoms held, and +0.18 from the atoms' shifts, to which the vibration at 129 cm⁻¹ (46% O and 41% Ba, by kinetic energy) gives +0.20.", "A plate's most nearly longitudinal thickness vibration has a coupling k² of up to 0.1%, with the plate's normal along a. Along it, the static permittivity with the cell held is 7.8, and the stiffness against stretching is 147 GPa. A shear thickness vibration's k² is up to 0.8%, with the normal along (x, y, z) = (0.00, 0.85, 0.53).", "In a film that its substrate holds in the plane, the transverse coefficient e₃₁,f, which is the charge on its faces for a stretch in the plane, is up to 0.26 C/m² in size, with the film's normal along a. The harvesting figure e₃₁,f²/ε is up to 1.0 GPa, with the normal along a, where the film's relative permittivity is 7.8.", "In size, the largest longitudinal d is 1.4 pC/N, along a. The largest voltage coefficient g of a plate with electrodes on its faces, which is d over the free crystal's permittivity, both along its normal, is 19.5 mV m/N, along a. The largest shear coefficient of any cut is 5.2 pC/N in size, with the field along (x, y, z) = (0.00, −0.97, 0.25), and the shear in the plane normal to the field. The crystal isn't polar, so an equal pressure on all sides gives no polarisation."]}, "run_times": {"this_property": ["r²SCAN DFPT Γ-point phonons, permittivity and Born charges with their ground state (24 atoms, 48 k-points): 6.2 min on 16 vCPUs (AMD EPYC).", "r²SCAN single point with Berry-phase polarisation, 5 runs (24 atoms, 4×4×4 k-mesh): 65 s to 1.7 min each on 4 vCPUs (Intel Xeon), summing to 7.6 min.", "Together these used 2.2 vCPU-hours."]}}